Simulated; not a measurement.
{"material": "amorphous Sr₀.₉Zn₀.₁O₀.₈₆N₀.₁ on monolayer WS₂", "family": "amorphous insulators on monolayer channels", "design": {"channel": "WS2", "host": "Sr", "guest": "Zn", "share": 0.1, "nitrogen": 0.1}, "what": "one periodic stack of amorphous Sr₀.₉Zn₀.₁O₀.₈₆N₀.₁ and monolayer WS₂, with two interfaces", "formula": "Sr53W12Zn6H8N6O54S24", "method": "A stack is periodic, with one perfect trigonal prismatic sheet of 12 formula units between the two faces of a film of the insulator. The film was melted and quenched alone by the learned potential PET-MAD, with every mass set to 25 u, and four hydrogens on each face, which extra anions balance (two H₂O in an oxide). Restraints kept it within 21 Å, the anions apart, and each hydrogen on an anion near its face. That potential, with D3's dispersion, laid the sheet on the film and set the stack's height. Then r²SCAN+rVV10 relaxed its atoms for up to about eight steps at Γ, and r²SCAN at one other k-point lined up the sheet and the film's middle by the potentials at their atoms. The insulator's edges are medians over 6 cells of the glass alone, which PET-MAD quenched and r²SCAN relaxed. They are from PBE0 with 1/ε∞ of exact exchange, in one snapshot of PET-MAD's zero-point and 300 K vibrations. The sheet is cut from the 2H crystal, as r²SCAN+rVV10 relaxes that. Its edges are the free sheet's in HSE06, each moved as spin–orbit coupling moves r²SCAN's. The code is our DFT code, but for the crystal, the spin–orbit shifts and the glass's ε∞, which are VASP's.", "check_against_measurements": {"summary": "This method failed its check, against 20 barriers for holes by photoemission on MoS₂ and WS₂ of one or more layers. A change of insulator was 1.31 eV off (root mean square), where 0.5 was allowed and predicting no change gives 1.28. The values were 1.0 eV off, and the worst, one each of TiO₂ and ZnO, 2.5 eV. Three changes of channel on silica were 0.95 eV off, against 0.57. Six conduction edges by internal photoemission were from 0.4 eV too low to 1.4 eV too high. These figures are from before hydrogen was tethered to the anions in the melt. The channel's gap, which the barrier for electrons subtracts, is unchecked, as are the density, the permittivity and the bonds.", "properties": {}}, "caveats": ["The barriers rest on the dipoles of the film's faces, which the potential and the assumed amount of hydrogen set, and the standard errors leave that out. The potential feels no long-range field, and nothing keeps a film unpolarised. So a stack's barriers are for the film's middle, between faces whose own can differ by 2 eV. An insulator that is grown on a sheet may meet it quite differently, and its screening of the sheet's gap isn't included.", "A stack has a gap if r²SCAN gives it over 0.3 eV at its one k-point. The others are averaged in, and the mean is unsound if they are the majority.", "By our own rule, a cell is partly crystallised if its cations' strongest Bragg peak is over half a perfect crystal's. Glassy ones have 0.15 to 0.4 of it, and some lie between.", "The hybrid's gaps of these glasses can miss those of real films by about 2 eV either way. Silica's is 9.9 eV against a measured 8.9 (Afanas'ev and Stesmans, 2000).", "The quick quench leaves defects in some films, such as molecules of water, or silicon with under four anions."], "this_stack": {"electron_barrier_ev": null, "hole_barrier_ev": null, "r2scan_gap_at_one_k_point_ev": 0.048}, "mean_of_all_stacks": {"electron_barrier_ev": null, "hole_barrier_ev": null, "percent_with_a_gap": 6.25}, "partly_crystallised": false, "strongest_bragg_peak_of_the_cations": 0.495, "closest_pair_across_without_hydrogen": {"atoms": "S–O", "angstrom": 2.43}, "hydrogens_on_no_anion": 0, "quench_ps": 14.7, "structure_from_learned_potential": {"lattice_angstrom": [[10.97, 0.0, 0.0], [-5.485, 9.5, 0.0], [0.0, 0.0, 27.866]], "sites_fractional": [["W", 0.1551, 0.6579, 0.0641], ["S", 0.8206, 0.3239, 0.0078], ["S", 0.8245, 0.3251, 0.1193], ["W", 0.3225, 0.9921, 0.0645], ["S", 0.9887, 0.658, 0.0088], ["S", 0.9888, 0.6577, 0.1204], ["W", 0.1555, 0.1586, 0.0634], ["S", 0.8218, 0.825, 0.0096], ["S", 0.8216, 0.8251, 0.1201], ["W", 0.3215, 0.4909, 0.0635], ["S", 0.9874, 0.1571, 0.0073], ["S", 0.9892, 0.1593, 0.1195], ["W", 0.4876, 0.8242, 0.0642], ["S", 0.1559, 0.4925, 0.0071], ["S", 0.155, 0.4905, 0.1195], ["W", 0.4885, 0.3249, 0.064], ["S", 0.1552, 0.9904, 0.008], ["S", 0.1552, 0.9928, 0.12], ["W", 0.6535, 0.6578, 0.0644], ["S", 0.3227, 0.3251, 0.0073], ["S", 0.3212, 0.3249, 0.1197], ["W", 0.822, 0.9927, 0.0644], ["S", 0.4888, 0.6592, 0.0079], ["S", 0.4862, 0.657, 0.1202], ["W", 0.6547, 0.1588, 0.065], ["S", 0.3228, 0.8254, 0.0082], ["S", 0.3212, 0.8247, 0.1202], ["W", 0.8223, 0.4921, 0.0641], ["S", 0.4894, 0.1579, 0.0083], ["S", 0.4885, 0.1594, 0.1209], ["W", 0.9896, 0.8246, 0.0646], ["S", 0.6557, 0.493, 0.0079], ["S", 0.6551, 0.4922, 0.1199], ["W", 0.9897, 0.325, 0.063], ["S", 0.6538, 0.9924, 0.0095], ["S", 0.6551, 0.991, 0.1204], ["O", 0.923, 0.0367, 0.5095], ["O", 0.9034, 0.8165, 0.4273], ["N", 0.0292, 0.183, 0.6127], ["O", 0.8974, 0.0972, 0.3981], ["N", 0.7741, 0.405, 0.2281], ["Sr", 0.7932, 0.4574, 0.7013], ["Sr", 0.3411, 0.9335, 0.5209], ["Sr", 0.1527, 0.0084, 0.8865], ["Sr", 0.6535, 0.2764, 0.5996], ["Sr", 0.1538, 0.3418, 0.8521], ["Sr", 0.8091, 0.9139, 0.2334], ["O", 0.6551, 0.5258, 0.3297], ["Sr", 0.0624, 0.2067, 0.3283], ["O", 0.3443, 0.7752, 0.7155], ["Sr", 0.8388, 0.5155, 0.5187], ["Sr", 0.8217, 0.4394, 0.3461], ["O", 0.6626, 0.0361, 0.2381], ["Sr", 0.0382, 0.6518, 0.6157], ["O", 0.7884, 0.2438, 0.6605], ["Sr", 0.7889, 0.1077, 0.9116], ["N", 0.4858, 0.3327, 0.649], ["Sr", 0.6071, 0.5854, 0.5932], ["O", 0.6568, 0.7432, 0.824], ["O", 0.9401, 0.3341, 0.3105], ["O", 0.157, 0.8991, 0.8105], ["O", 0.0084, 0.1519, 0.243], ["O", 0.638, 0.8693, 0.9267], ["Sr", 0.8056, 0.8113, 0.676], ["Sr", 0.167, 0.5216, 0.5265], ["O", 0.2511, 0.0948, 0.542], ["Sr", 0.2943, 0.0687, 0.6289], ["O", 0.697, 0.6023, 0.7328], ["Sr", 0.1004, 0.0637, 0.4433], ["O", 0.9831, 0.7475, 0.8999], ["Sr", 0.1697, 0.5141, 0.7429], ["O", 0.3368, 0.0685, 0.7243], ["O", 0.3156, 0.2322, 0.8401], ["O", 0.155, 0.3133, 0.4881], ["Sr", 0.6763, 0.5551, 0.4217], ["O", 0.351, 0.4134, 0.7376], ["Sr", 0.0816, 0.7176, 0.4362], ["O", 0.2843, 0.4333, 0.3462], ["O", 0.7812, 0.8943, 0.3221], ["O", 0.889, 0.335, 0.5528], ["Sr", 0.4188, 0.7934, 0.2318], ["N", 0.974, 0.8027, 0.2355], ["Sr", 0.9233, 0.1444, 0.6971], ["Sr", 0.9514, 0.8125, 0.3257], ["Zn", 0.5251, 0.4908, 0.6948], ["O", 0.7507, 0.8329, 0.5859], ["O", 0.6097, 0.0212, 0.4852], ["Sr", 0.3858, 0.344, 0.5167], ["Zn", 0.7958, 0.8945, 0.3929], ["Sr", 0.1241, 0.6808, 0.8465], ["O", 0.555, 0.1625, 0.342], ["O", 0.7968, 0.5326, 0.6142], ["O", 0.6529, 0.0765, 0.8365], ["Zn", 0.1262, 0.7642, 0.2367], ["O", 0.948, 0.0354, 0.8752], ["O", 0.7004, 0.9459, 0.7177], ["O", 0.0521, 0.6789, 0.3523], ["O", 0.6413, 0.5547, 0.5099], ["Sr", 0.4864, 0.8037, 0.864], ["Sr", 0.3054, 0.9446, 0.3381], ["Sr", 0.1809, 0.1397, 0.7661], ["O", 0.1663, 0.6149, 0.2378], ["N", 0.7968, 0.4052, 0.4382], ["Sr", 0.5491, 0.6806, 0.3256], ["O", 0.6064, 0.2895, 0.7615], ["Sr", 0.712, 0.8112, 0.4942], ["Sr", 0.8157, 0.0035, 0.7993], ["O", 0.2992, 0.9589, 0.4325], ["Sr", 0.429, 0.0801, 0.8152], ["O", 0.3592, 0.527, 0.5689], ["O", 0.1207, 0.4998, 0.6494], ["O", 0.7437, 0.504, 0.8495], ["Sr", 0.2693, 0.3875, 0.6396], ["O", 0.1648, 0.057, 0.331], ["Sr", 0.4582, 0.8499, 0.4203], ["Sr", 0.386, 0.7317, 0.631], ["Zn", 0.9658, 0.327, 0.6162], ["Sr", 0.5485, 0.0298, 0.6968], ["O", 0.0622, 0.8594, 0.6465], ["Sr", 0.5358, 0.169, 0.2474], ["Sr", 0.5161, 0.717, 0.7478], ["Sr", 0.7362, 0.0393, 0.5741], ["O", 0.5204, 0.6469, 0.6655], ["Sr", 0.8753, 0.73, 0.7935], ["Sr", 0.9986, 0.914, 0.5674], ["Sr", 0.1868, 0.087, 0.2349], ["O", 0.432, 0.3343, 0.4313], ["O", 0.3104, 0.9436, 0.2469], ["O", 0.9841, 0.5776, 0.7643], ["Sr", 0.1551, 0.8311, 0.7268], ["O", 0.6001, 0.7383, 0.415], ["O", 0.9626, 0.3832, 0.8845], ["O", 0.9591, 0.9458, 0.7426], ["Zn", 0.0655, 0.2009, 0.5451], ["O", 0.3283, 0.9057, 0.8879], ["Zn", 0.4754, 0.2545, 0.7106], ["O", 0.2646, 0.6538, 0.4557], ["Sr", 0.324, 0.4846, 0.4264], ["Sr", 0.8128, 0.3328, 0.8103], ["O", 0.5775, 0.7083, 0.2397], ["O", 0.4133, 0.7978, 0.3306], ["Sr", 0.5427, 0.1896, 0.4311], ["Sr", 0.7329, 0.0908, 0.3268], ["Sr", 0.769, 0.7738, 0.9016], ["Sr", 0.6073, 0.513, 0.2373], ["Sr", 0.5257, 0.452, 0.8069], ["O", 0.0855, 0.7171, 0.5334], ["O", 0.0071, 0.2647, 0.7772], ["Sr", 0.9886, 0.3563, 0.2263], ["Sr", 0.1791, 0.5751, 0.3221], ["O", 0.2816, 0.5884, 0.8268], ["N", 0.4745, 0.9925, 0.6071], ["O", 0.413, 0.2893, 0.2514], ["Sr", 0.412, 0.3035, 0.3379], ["Sr", 0.8645, 0.2146, 0.4652], ["H", 0.9216, 0.7479, 0.2055], ["H", 0.7796, 0.4254, 0.1921], ["H", 0.7002, 0.0763, 0.2072], ["H", 0.8509, 0.5004, 0.241], ["H", 0.3622, 0.9159, 0.9205], ["H", 0.9631, 0.4189, 0.9161], ["H", 0.7939, 0.5249, 0.8793], ["H", 0.986, 0.7139, 0.9317]]}, "structure_after_r2scan": {"lattice_angstrom": [[10.97, 0.0, 0.0], [-5.485, 9.5, 0.0], [0.0, 0.0, 27.866]], "sites_fractional": [["W", 0.1263, 0.614, 0.0669], ["S", 0.7927, 0.2793, 0.0114], ["S", 0.7951, 0.2795, 0.123], ["W", 0.2955, 0.9484, 0.0671], ["S", 0.961, 0.6126, 0.0107], ["S", 0.9625, 0.6141, 0.1242], ["W", 0.1304, 0.1142, 0.0665], ["S", 0.7959, 0.7817, 0.0117], ["S", 0.7948, 0.7803, 0.1228], ["W", 0.2959, 0.4462, 0.0661], ["S", 0.9608, 0.1125, 0.0107], ["S", 0.9615, 0.1129, 0.1227], ["W", 0.4648, 0.782, 0.0666], ["S", 0.1279, 0.4476, 0.0104], ["S", 0.13, 0.4476, 0.1222], ["W", 0.4585, 0.2792, 0.0666], ["S", 0.1292, 0.9469, 0.0105], ["S", 0.1288, 0.9477, 0.1234], ["W", 0.6261, 0.614, 0.0665], ["S", 0.2947, 0.2797, 0.0093], ["S", 0.2942, 0.2806, 0.1233], ["W", 0.7897, 0.9468, 0.0669], ["S", 0.4617, 0.6148, 0.0096], ["S", 0.4602, 0.6126, 0.1229], ["W", 0.6262, 0.1099, 0.068], ["S", 0.2955, 0.7807, 0.0107], ["S", 0.2955, 0.7806, 0.1229], ["W", 0.7965, 0.4494, 0.0672], ["S", 0.4622, 0.1132, 0.0107], ["S", 0.4609, 0.1146, 0.1239], ["W", 0.9638, 0.7795, 0.0673], ["S", 0.628, 0.4469, 0.0107], ["S", 0.6261, 0.4467, 0.1225], ["W", 0.9615, 0.28, 0.0667], ["S", 0.6269, 0.9468, 0.0101], ["S", 0.6264, 0.9451, 0.1247], ["O", 0.9257, 0.0519, 0.5082], ["O", 0.9085, 0.8279, 0.425], ["N", 0.0345, 0.1935, 0.6114], ["O", 0.9036, 0.1088, 0.3968], ["N", 0.7805, 0.416, 0.2291], ["Sr", 0.8024, 0.4708, 0.701], ["Sr", 0.3454, 0.9464, 0.5192], ["Sr", 0.1624, 0.0226, 0.8854], ["Sr", 0.6603, 0.2909, 0.6002], ["Sr", 0.1765, 0.3684, 0.8445], ["Sr", 0.8127, 0.9256, 0.2322], ["O", 0.6572, 0.536, 0.3276], ["Sr", 0.0704, 0.2196, 0.328], ["O", 0.3486, 0.7838, 0.7119], ["Sr", 0.8492, 0.528, 0.5188], ["Sr", 0.8289, 0.4579, 0.3416], ["O", 0.669, 0.0493, 0.2373], ["Sr", 0.0493, 0.6703, 0.6147], ["O", 0.795, 0.2576, 0.66], ["Sr", 0.8062, 0.1168, 0.9117], ["N", 0.4904, 0.3425, 0.6493], ["Sr", 0.6154, 0.5966, 0.5926], ["O", 0.6637, 0.7555, 0.8241], ["O", 0.9482, 0.3475, 0.3109], ["O", 0.163, 0.9134, 0.8099], ["O", 0.0122, 0.163, 0.2429], ["O", 0.6487, 0.8724, 0.9301], ["Sr", 0.8053, 0.8211, 0.6765], ["Sr", 0.1781, 0.5391, 0.5246], ["O", 0.2612, 0.1074, 0.5414], ["Sr", 0.3067, 0.0809, 0.6281], ["O", 0.7045, 0.6135, 0.7328], ["Sr", 0.1005, 0.0777, 0.4449], ["O", 0.9993, 0.7604, 0.9043], ["Sr", 0.1744, 0.5291, 0.739], ["O", 0.3519, 0.0792, 0.7252], ["O", 0.3259, 0.2449, 0.839], ["O", 0.1598, 0.3276, 0.4858], ["Sr", 0.6819, 0.5662, 0.4201], ["O", 0.3582, 0.4283, 0.7402], ["Sr", 0.0892, 0.7334, 0.4348], ["O", 0.2924, 0.4465, 0.345], ["O", 0.7854, 0.9063, 0.3208], ["O", 0.8933, 0.3404, 0.5505], ["Sr", 0.4232, 0.8058, 0.2334], ["N", 0.9783, 0.8141, 0.233], ["Sr", 0.9268, 0.156, 0.6965], ["Sr", 0.9607, 0.8324, 0.3258], ["Zn", 0.5295, 0.5004, 0.6952], ["O", 0.753, 0.8456, 0.585], ["O", 0.6116, 0.0389, 0.4836], ["Sr", 0.3896, 0.3539, 0.5157], ["Zn", 0.7979, 0.9054, 0.392], ["Sr", 0.1342, 0.6983, 0.8457], ["O", 0.5593, 0.1731, 0.3408], ["O", 0.8067, 0.5454, 0.6126], ["O", 0.6653, 0.0877, 0.8398], ["Zn", 0.1294, 0.7737, 0.2352], ["O", 0.9472, 0.0303, 0.8751], ["O", 0.7035, 0.9546, 0.7185], ["O", 0.0604, 0.6957, 0.3504], ["O", 0.6498, 0.5622, 0.5088], ["Sr", 0.4991, 0.8189, 0.865], ["Sr", 0.3096, 0.9544, 0.3368], ["Sr", 0.1918, 0.1499, 0.7642], ["O", 0.1698, 0.6249, 0.2367], ["N", 0.8087, 0.4232, 0.4346], ["Sr", 0.555, 0.6926, 0.3242], ["O", 0.6196, 0.3042, 0.7635], ["Sr", 0.7249, 0.818, 0.4935], ["Sr", 0.8228, 0.0148, 0.7984], ["O", 0.3073, 0.9711, 0.43], ["Sr", 0.4411, 0.0939, 0.8149], ["O", 0.3675, 0.5357, 0.5674], ["O", 0.1286, 0.5132, 0.6469], ["O", 0.7648, 0.5287, 0.8508], ["Sr", 0.2742, 0.3959, 0.6378], ["O", 0.1739, 0.0713, 0.326], ["Sr", 0.4667, 0.863, 0.4189], ["Sr", 0.3945, 0.7389, 0.6286], ["Zn", 0.971, 0.3397, 0.6151], ["Sr", 0.5539, 0.0365, 0.6945], ["O", 0.0738, 0.8766, 0.6472], ["Sr", 0.54, 0.1783, 0.2486], ["Sr", 0.5153, 0.7237, 0.7485], ["Sr", 0.7313, 0.0497, 0.57], ["O", 0.5276, 0.6569, 0.6654], ["Sr", 0.8856, 0.7467, 0.7912], ["Sr", 0.0067, 0.9529, 0.5735], ["Sr", 0.1914, 0.098, 0.2345], ["O", 0.4392, 0.3477, 0.4297], ["O", 0.3134, 0.9539, 0.2451], ["O", 0.9938, 0.5929, 0.7634], ["Sr", 0.1649, 0.8443, 0.7259], ["O", 0.6042, 0.7467, 0.4145], ["O", 0.9802, 0.3895, 0.8843], ["O", 0.9662, 0.9607, 0.7416], ["Zn", 0.0638, 0.2246, 0.5432], ["O", 0.3397, 0.921, 0.8875], ["Zn", 0.4887, 0.2675, 0.7114], ["O", 0.2708, 0.6674, 0.4526], ["Sr", 0.3334, 0.4994, 0.4253], ["Sr", 0.8262, 0.3473, 0.8111], ["O", 0.5826, 0.7198, 0.2373], ["O", 0.4186, 0.8091, 0.3278], ["Sr", 0.5427, 0.199, 0.4293], ["Sr", 0.7415, 0.1051, 0.3261], ["Sr", 0.7818, 0.7805, 0.8999], ["Sr", 0.6117, 0.5236, 0.2365], ["Sr", 0.5433, 0.4654, 0.8063], ["O", 0.096, 0.7228, 0.5314], ["O", 0.0112, 0.28, 0.7761], ["Sr", 0.9948, 0.3682, 0.2277], ["Sr", 0.1854, 0.5862, 0.3223], ["O", 0.2954, 0.6149, 0.8233], ["N", 0.483, 0.0023, 0.6051], ["O", 0.4185, 0.3004, 0.249], ["Sr", 0.4168, 0.3153, 0.3366], ["Sr", 0.8667, 0.2255, 0.4632], ["H", 0.9131, 0.743, 0.2078], ["H", 0.7814, 0.4269, 0.1926], ["H", 0.7138, 0.0999, 0.2083], ["H", 0.8598, 0.5145, 0.2389], ["H", 0.3748, 0.936, 0.92], ["H", 0.9862, 0.4317, 0.9152], ["H", 0.8204, 0.5509, 0.8796], ["H", 0.011, 0.7337, 0.9362]]}, "definitions": "The barrier for holes is the channel's valence edge less the insulator's, and that for electrons is the insulator's conduction edge less the channel's. By our own rule, the glass's valence edge passes over one filled level for every 20 anions, which in oxides usually puts it 0.2 to 0.7 eV under the highest, and with nitrogen can put it further. Its conduction edge passes over up to as many empty levels that are spread over fewer than ten atoms.", "notes_on_the_results": {"why_null": "Most of this design's stacks have no gap, so charge can cross their interfaces and pin the line-up. The mean barriers are left null, as are those of each stack with no gap."}, "run_times": ["r²SCAN and HSE06 on the channel in our DFT code, 2 runs (3 to 12 atoms): 22 to 28 s each on 16 vCPUs (AMD EPYC, Intel Xeon).", "melt, quench and vibrations of the glass with PET-MAD, 6 runs (104 atoms): 2,010 to 2,328 s each on 4 vCPUs (AMD EPYC).", "r²SCAN relaxation of the glass in our DFT code, 6 runs (104 atoms): 210 to 1,118 s each on 16 vCPUs (AMD EPYC, Intel Xeon).", "levels of the glass in our DFT code, once with HSE06 and twice with dielectric-dependent PBE0, 6 runs (104 atoms): 412 to 640 s each on 16 vCPUs (AMD EPYC, Intel Xeon).", "melt and quench of the film with PET-MAD, 16 runs (127 atoms): 1,657 to 3,925 s each on 4 vCPUs (AMD EPYC).", "relaxation of the sheet on the film with PET-MAD and D3, 16 runs (163 atoms): 245 to 634 s each on 4 vCPUs (AMD EPYC).", "r²SCAN+rVV10 relaxation of the stack in our DFT code, 16 runs (163 atoms): 104 to 286 s each on 16 vCPUs (AMD EPYC, Intel Xeon)."]}